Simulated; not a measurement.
{"formula": "Ba2LaBiO6", "space_group": "C2/m", "property": "point defect", "of": {"defect": "Bi on La's site"}, "method": {"name": "r²SCAN supercell at one k-point, searched from several starting structures in PBEsol, relaxed in VASP, given its energies by single points in our DFT code, corrected for its size, and set against HSE06's band edges", "program": "VASP 6.6.1 for the supercells' structures, with our DFT code for their energies, our DFT code for the band edges and the permittivity, and pydefect 0.10.1 for the correction", "known_error": "This sort of defect wasn't checked systematically, but donors' levels deeper than 0.1 eV were 0.4 eV from measured ones on average, and anion vacancies' 0.6 eV; formation energies were 0.5 eV off for Schottky and Frenkel pairs, nearly all in halides, and a like calculation of neutral oxygen vacancies was 0.8 eV off. All those tests but the oxygen vacancies' had VASP's energies for the supercells, and not our DFT code's. The cells weren't relaxed again in our DFT code, which would usually change the energies only slightly. A capture's relaxation and emission peak are more sensitive to that."}, "notes": ["Charges from +2 to 0 were calculated, in a supercell of 60 atoms whose images lie 10.7 Å apart. There, at one mean-value k-point, away from Γ, VASP relaxed eight defect structures with PBEsol, and then, with r²SCAN, the best at each charge that the defect held. A relaxation stops, often at its first step in the second functional, once it is predicted to gain under 4 meV more in the first or 8 meV in the second, and that gain is counted. One that runs out of steps may have up to 50 meV left. The size correction (after Kumagai and Oba) uses a static permittivity of 19 to 29 by axis.", "Places off the site weren't searched at a charge of +2, and so small an ion may lie lower at one. Only the nearest neighbours are listed, so longer bonds may be left out. In such a compound of Bi, HSE06's gap may be too wide as well as too narrow, and the levels' depths err with it. The edges' error also passes into the formation energies of charged states, and of those with a shallow or localised carrier.", "The remaining notes are on the crystal's structure and ground state.", "The gap in r²SCAN is typically 20 to 30% too narrow, by our tests."], "caution": "Some of these results are doubtful; see the notes after them.", "structure": {"cell": {"a": 10.715, "b": 6.205, "c": 6.27, "beta": 125.11}, "sites": [["Ba", "4i", 0.2475, 0, 0.739], ["La", "2a", 0, 0, 0], ["Bi", "2d", 0, 0.5, 0.5], ["O", "4i", 0.266, 0, 0.1887], ["O", "8j", 0.043, 0.2613, 0.3099]], "relaxed_in": "r²SCAN", "starting_structure": "a calculated one from the Materials Project"}, "values": {"host_band_gap_eV": 3.5, "stable_charges": [2, 0], "further_charges_may_be_stable": true, "transition_levels": [{"charges": "+2/0", "above_valence_band_eV": 1.81, "below_conduction_band_eV": 1.69}], "formation_energy_with_fermi_level_at_valence_band_top_eV": {"+2": -3.56, "+1": -1.58, "0": 0.05}, "formation_energy_with_fermi_level_in_mid_gap_eV": -0.07, "growth_for_these_energies": {"favours_the_defect": "most", "chemical_potentials_from_elements_at_0_K_eV": {"Bi": -1.74, "La": -7.77}, "in_equilibrium_with": ["solid Ba₁₀LaBi₉O₃₀ (structure by analogy)"]}, "opposite_growth": {"chemical_potentials_from_elements_at_0_K_eV": {"Bi": -2.95, "La": -7.6}, "in_equilibrium_with": ["O₂ gas at 1000 K and 1 bar", "solid BaO from the Materials Project", "solid BaLa₂O₄ from the Materials Project"], "adds_to_formation_energy_eV": 1.38}, "capture_of_a_carrier": {"charge_before": 1, "captures": "electron", "zero_phonon_line_eV": 1.87, "relaxation_energy_eV": 0.58, "mean_phonon_energy_meV": 63, "huang_rhys_factor": 9.2, "classical_barrier_to_nonradiative_capture_eV": 0.73, "emission_peak_if_radiative_eV": 1.29, "emission_width_at_300_K_eV": 0.49}}, "ground_state": {"method": "r²SCAN", "program": "our DFT code", "energy_above_hull_meV_per_atom": 0, "magnetic_order": "none"}, "notes_on_the_results": {"notes": ["Aligned by the mean electrostatic potential, HSE06's valence-band top lies 0.64 eV below r²SCAN's, and its conduction-band bottom 0.26 eV above r²SCAN's, whose gap is 2.59 eV with the supercell's settings. These values leave out spin–orbit coupling, which narrows the ground state's gap by 0.03 eV. Unless it is said below, a deep level stays put while those edges move, so its depth changes by that edge's shift.", "The formation energies and levels are from single points in our DFT code with r²SCAN, at the same k-point, on the structures that VASP relaxed: the perfect cell's and the defect's at charges of +2, +1 and 0. The elements' energies are our DFT code's too, as the chemical potentials are. The structures, the spins, the orbitals that decide which states count and the relaxation that follows a capture are VASP's. So are r²SCAN's own gap and band edges above, and the energy by which the perfect crystal traps a carrier, which therefore compares only roughly with the energies here.", "The level (+2/0) takes more than one electron at once (negative U), and there the charge +1 lies 0.18 eV higher.", "At a charge of +2, it has 6 O at 2.15 Å, where La had 6 O at 2.37 Å. At a charge of 0, it has 6 O at 2.32 Å, where La had 6 O at 2.37 Å.", "At a charge of +1 the defect can capture an electron from the conduction-band bottom, which frees 1.87 eV. The atoms then move, and give 0.58 eV to phonons, so the emission peaks at 1.29 eV. Of that relaxation, 0.28 eV is the correction for the cell's size, mostly for the ions' polarisation beyond it. The motion and its forces are only those within the cell. By the forces that set off that motion, the phonons' mean energy is 63 meV, and so the Huang–Rhys factor is 9.2. That makes the band 0.45 eV wide at half its height in the cold, and 0.49 eV at 300 K. The two states' parabolas cross 0.73 eV up, which is the classical barrier to capture without light. Any error in HSE06's gap passes into these energies. This capture is at the level (+1/0), 1.63 eV above the valence-band top and 1.87 eV below the conduction-band bottom. That isn't among the levels above, since the state at a charge of +1 misses being stable by 0.18 eV where it comes nearest. In that state, with one unpaired electron and 62% of the atoms' spin on one Bi and six O, it has 6 O at 2.24 Å, where La had 6 O at 2.37 Å. Stiff modes rule the phonons' mean energy, so the Huang–Rhys factor is a lower bound. The electron is taken from its band's edge, though by this method it first traps itself in this crystal, by 0.39 eV, which would lower the zero-phonon line by as much. In our tests in GaN, this method's emission peaks were 0.15 to 0.9 eV too low.", "No run was made at a negative charge, since the search stops where PBEsol shows no level of the defect's own for more electrons, so such a state isn't ruled out.", "O₂ is taken as no richer than at 1000 K and 1 bar, and all else is at 0 K. With the Fermi level less than 1.78 eV above the valence-band top its energy is below zero, so it would form until it had pushed the Fermi level back."]}, "run_times": {"this_property": ["Our DFT code, r²SCAN single point, 5 runs: from 8 s (10 atoms, 60 k-points) to 72 s (60 atoms, 1 k-point, spin-polarised, charged cell) on 4 vCPUs, summing to 3.4 min.", "Our DFT code, HSE06 single point with band energies (10 atoms, 60 k-points, bands at 6 k-points): 86 s on 16 vCPUs (AMD EPYC).", "Our DFT code, r²SCAN single point with band energies (10 atoms, 5×5×5 k-mesh, bands at 4 k-points): 12 s on 4 vCPUs (AMD EPYC).", "Our DFT code, r²SCAN DFPT Γ-point phonons, permittivity and Born charges with their ground state (10 atoms, 96 k-points, further k-points of its own for the field's response): 30 s on 16 vCPUs (AMD EPYC).", "pydefect, finite-size charge corrections, 8 runs: 2 to 4 s each on 4 vCPUs, summing to 19 s.", "Its runs, timed or not, include those on the perfect crystal, and any on an element, but not those behind its hull of competing phases."]}}